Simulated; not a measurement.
{"formula": "Cd3Te2Se", "space_group": "Cc", "property": "point defect", "of": {"defect": "interstitial H"}, "method": {"name": "DD-RSH-CAM supercell at one k-point, with the atoms held where r²SCAN+rVV10 left them after a search in PBEsol, and corrected for its size", "program": "VASP 6.6.1, with our DFT code for the band gap and the permittivities, and pydefect 0.10.1 for the correction", "known_error": "Hydrogen's levels were 0.13 eV from measured ones on average in eight semiconductors."}, "notes": ["Charges from +1 to −1 were calculated, in a supercell of 48 atoms whose images lie 11.9 Å apart. There, at one mean-value k-point, away from Γ, VASP relaxed eleven defect structures with PBEsol, and then, with r²SCAN+rVV10, the best at each charge that the defect held. A relaxation stops, often at its first step in the second functional, once it is predicted to gain under 4 meV more in the first or 8 meV in the second, and that gain is counted. One that runs out of steps may have up to 50 meV left. The size correction (after Kumagai and Oba) uses a static permittivity of 10.4.", "Only its likeliest places were calculated, so a lower one may have been missed. Only the nearest neighbours are listed, so longer bonds may be left out.", "The remaining notes are on the crystal's structure and ground state.", "Without spin–orbit coupling, a narrow gap in r²SCAN+rVV10 of a compound of Sb, Te, Hg or Tl can be too wide as well as too narrow.", "With spin–orbit coupling a gap in r²SCAN+rVV10 is usually too narrow, so it needn't be nearer the real one than the gap without."], "values": {"host_band_gap_eV": 1.88, "stable_charges": [1, -1], "transition_levels": [{"charges": "+1/-1", "above_valence_band_eV": 1.56, "below_conduction_band_eV": 0.31}]}, "structure": {"cell": {"a": 7.808, "b": 13.531, "c": 7.801, "beta": 109.37}, "sites": [["Cd", "4a", 0, 0.0756, 0], ["Cd", "4a", 0.0038, 0.2404, 0.5182], ["Cd", "4a", 0.0236, 0.4164, 0.0196], ["Te", "4a", 0.3831, 0.0846, 0.1373], ["Te", "4a", 0.3844, 0.2533, 0.6368], ["Se", "4a", 0.3839, 0.42, 0.138]], "relaxed_in": "r²SCAN+rVV10", "starting_structure": "a calculated one from the Alexandria database"}, "ground_state": {"method": "r²SCAN+rVV10", "program": "our DFT code", "energy_above_hull_meV_per_atom": 7, "magnetic_order": "none"}, "notes_on_the_results": {"notes": ["VASP then ran DD-RSH-CAM on three of the defect's structures and on the perfect cell, with the atoms held. Those are the states that were stable in r²SCAN or might become so, and the hybrid hasn't tested any other charge. The valence-band top is the perfect cell's highest level, moved by r²SCAN's step from its k-point to the true top, and the gap of 1.9 eV is DD-RSH-CAM's by our DFT code. These values leave out spin–orbit coupling, which narrows the ground state's gap by 0.21 eV. DD-RSH-CAM's share of exact exchange falls from 100% at short range to 14% at long range, which is the inverse of the crystal's electronic permittivity, and is half way between at 0.4 Å.", "As the Fermi level rises through the gap, the defect's charge goes from +1 to −1. (+1/−1) lies 1.56 eV above the valence-band top and 0.31 eV below the conduction-band bottom. It takes more than one electron at once (negative U), and there the charge 0 lies 0.30 eV higher by a hydrogen-like estimate.", "Counting from the valence-band top, the study from r²SCAN+rVV10's energies, in HSE06's gap of 1.5 eV, has (+1/−1) at 1.19 eV. That puts (+1/−1) 0.28 eV below HSE06's conduction-band bottom.", "At a charge of +1, it has 1 Se at 1.50 Å, and one Cd atom has moved 0.8 Å away from it. At a charge of −1, it has 2 Cd at 1.90 to 1.96 Å."]}, "run_times": {"this_property": ["Our DFT code, r²SCAN DFPT permittivity and Born charges with their ground state (12 atoms, 4×4×4 k-mesh, 6×6×6 k-mesh for the density and further k-points of its own for the field's response): 8.2 min on 16 vCPUs (Intel Xeon).", "Our DFT code, RPA@r²SCAN dielectric matrix at one q-point with its ground state (12 atoms, 1 k-point, 1,622 empty bands, 150 eV screening cutoff): 39 s on 16 vCPUs (AMD EPYC).", "Our DFT code, DD-RSH-CAM single point (12 atoms, 36 k-points): 2.8 min on 16 vCPUs (AMD EPYC).", "Our DFT code, r²SCAN single point, 2 runs (12 atoms): 49 s (3×3×3 k-mesh) and 52 s (108 k-points) on 4 vCPUs.", "Our DFT code, r²SCAN single point with band energies, 2 runs (12 atoms, 3×3×3 k-mesh): 15 s (bands at 5 k-points) and 65 s (bands at 80 k-points) on 4 vCPUs.", "Our DFT code, HSE06 single point (12 atoms, 36 k-points): 3.1 min on 16 vCPUs (AMD EPYC).", "Our DFT code, r²SCAN single point with band energies (12 atoms, 60 k-points, bands at 4 k-points): 60 s on 4 vCPUs (Intel Xeon Platinum 8259CL).", "Our DFT code, r²SCAN DFPT Γ-point phonons, permittivity and Born charges with their ground state (12 atoms, 4×4×4 k-mesh, 6×6×6 k-mesh for the density and further k-points of its own for the field's response): 17 s on one H100 GPU.", "pydefect, finite-size charge corrections, 13 runs: 2 to 3 s each on 4 vCPUs, summing to 29 s.", "Its runs, timed or not, include those on the perfect crystal, and the semilocal search for the defect's structures."]}}